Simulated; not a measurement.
{"formula": "Cu2Au3", "space_group": "I4/mmm", "property": "relaxed structure and formation energy", "method": {"name": "r²SCAN", "program": "dft", "known_error": "On alloys and other crystals with few anions or none in our tests, it missed measured formation enthalpies by 0.05 eV per atom and volumes by 1.5% on average. Its competing phases and elements may have used one too. Put on one zero, their energies agreed within 0.13 meV per atom in nine of ten, but about one magnetic run in fifty ended in another state."}, "notes": ["A learned potential took the relaxation's first steps, and DFT finished it. No distortion of lower symmetry was looked for, except any that an order of spins or orbitals brings, so the crystal may be unstable against one.", "The values with spin–orbit coupling rest on a further run, with no atom moved. All the others leave it out.", "The hull is built from a list of measured and predicted phases of these elements, in the same method. Most of those were relaxed by a learned potential and then loosely by DFT, which in a few left the potential's cell as it was.", "In our tests the cohesive energies of 22 transition metals missed by 0.4 eV per atom on average, and a compound carries its elements' errors in proportion.", "The states at the Fermi level are averaged over about 0.1 eV.", "A label such as Au1 counts that element's sites, in the structure's order.", "The formation energy is relative to fcc Cu and fcc Au.", "Our list of phases has no other structure of this formula, so none was compared."], "values": {"formation_energy_eV_per_atom": -0.051, "energy_above_hull_meV_per_atom": 0, "cohesive_energy_eV_per_atom": 3.66, "band_gap_eV": 0.0, "states_at_fermi_level_per_eV_per_atom": 0.28, "unenhanced_sommerfeld_coefficient_mJ_per_K2_per_mol_of_atoms": 0.66, "density_g_per_cm3": 15.74, "volume_Å3_per_atom": 15.15, "magnetic_order": "none", "formation_energy_with_spin_orbit_eV_per_atom": -0.059, "band_gap_with_spin_orbit_eV": 0.0, "states_at_fermi_level_with_spin_orbit_per_eV_per_atom": 0.29, "dimensions_of_bonding": 3, "is_polar": false, "nearest_neighbours_Å": {"Cu–Au": 2.68}, "neighbours": {"Cu": "8 Au (4 at 2.68 and 4 at 2.69 Å) and 4 Cu at 2.87 Å [cuboctahedron]", "Au1": "8 Cu at 2.69 Å and 4 Au at 2.87 Å [cuboctahedron]", "Au2": "4 Cu at 2.68 Å and 8 Au (4 at 2.87 and 4 at 2.97 Å) [cuboctahedron]"}, "lowest_mixture_of_other_formulas": [{"formula": "CuAu2", "space_group": "I4/mmm", "share_of_atoms": 0.6, "formation_energy_eV_per_atom": -0.046, "structure_is_from": "Alexandria"}, {"formula": "CuAu", "space_group": "P4/mmm", "share_of_atoms": 0.4, "formation_energy_eV_per_atom": -0.055, "structure_is_from": "the Materials Project"}], "energy_above_that_mixture_meV_per_atom": -1}, "structure": {"cell": {"a": 2.869, "c": 18.397}, "sites": [["Cu", "4e", 0, 0, 0.404], ["Au", "2a", 0, 0, 0], ["Au", "4e", 0, 0, 0.1909]], "relaxed_in": "r²SCAN", "before_relaxation": {"source": "a calculated one from the Alexandria database", "space_group": "I4/mmm", "cell": {"a": 2.867, "c": 19.108}, "sites": [["Cu", "4e", 0, 0, 0.4036], ["Au", "2a", 0, 0, 0], ["Au", "4e", 0, 0, 0.1915]]}}, "notes_on_the_results": {"notes": ["The relaxed crystal is itself among the listed phases, one from Alexandria.", "No lower state came from starting with parallel spins."]}, "run_times": {"relaxation_and_ground_state": ["The learned potential PET-MAD, first guess at the structure, which DFT may not use (5 atoms): 12 s on 4 vCPUs (AMD EPYC).", "r²SCAN single point, 5 runs (5 atoms): from 7 s (400 k-points, light settings) to 10 s (1,152 k-points) on 4 vCPUs (AMD EPYC), summing to 43 s.", "r²SCAN relaxation, 2 runs (5 atoms): 14 s (484 k-points, 7 steps) and 14 s (1,152 k-points, 5 steps) on 4 vCPUs (AMD EPYC).", "r²SCAN single point with band energies (5 atoms, 675 k-points, bands at 292 k-points): 11 s on 4 vCPUs (AMD EPYC).", "r²SCAN single point with density of states (5 atoms, 288 k-points, 2,304-point k-mesh for the density of states): 8 s on 4 vCPUs (AMD EPYC).", "r²SCAN+SOC single point with density of states (5 atoms, 288 k-points, 2,304-point k-mesh for the density of states): 11 s on 16 vCPUs (AMD EPYC).", "Together these used 9.7 vCPU-minutes."]}}